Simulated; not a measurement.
{"material": "amorphous Ta₂O₅", "defect": "P in place of O", "method": "These results are calculated by density functional theory, in the hybrid HSE06 unless a key names another functional. The film is modelled by 6 periodic cells, with no surface, which were chosen from 8 for a low energy and a wide gap. First the learned potential PET-MAD-S 1.6 quenched them from the melt at about 70 K/ps, with springs to keep hot anions from pairing. r²SCAN then aged each by keeping whichever of over 100 local disturbances lowered it, and r²SCAN+rVV10 relaxed it to zero stress. Plain r²SCAN then relaxed its atoms once more. Each site is a random O atom of a cell. The film only relaxes about the defect, and isn't melted or annealed with it, so an impurity that was there during growth may be bonded otherwise. Our plane-wave PAW DFT code relaxed each charge at fixed volume and spin, first in r²SCAN (500 eV) from distorted starts and from the neighbouring charges' structures, and then in HSE06 (450 eV) from the best of those, at Γ. Spin–orbit coupling and zero-point motion are left out. Charged cells have Kumagai and Oba's correction, and vertical levels that of Gake et al., both in our own code, with the film's dielectric constants from perturbation theory in r²SCAN, at Γ in one to three of its cells.", "known_error": "In our tests, mostly on vacancies, H and main-group guests in oxides and nitrides, a site's thermodynamic level in HSE06 moved by 0.05 eV in VASP at the same structures (root mean square), by 0.2 in a cell four times as large, and by 0.2 with 60% more starts, which moved a mean of six sites by 0.1. Most hardly moved, and a few by 1 eV or more. Those starts moved HSE06's vertical levels by 0.4 eV, and formation energies in both HSE06 and r²SCAN by 0.2, apart from two sites in Si₃N₄. Where we compared them, HSE06's gaps of such cells lay from about 1.5 eV under measured ones (SiO₂ and AlN) to about 1 over (Nb₂O₅), so whether a level near an edge is in a real film's gap isn't settled.", "check_against_measurements": "In HSE06, eleven vertical levels in amorphous oxides were 0.9 eV from measured absorption, photoemission and detrapping energies (root mean square), which misses our bar of 0.6, though an absorption also has the attraction that these leave out. The error in a change was 1.2 eV, against 2.1 for predicting none. HSE06's thermodynamic levels in two silicate glasses failed against redox potentials in melts: under 80% of pairs were in order, and changes were worse than predicting none. A melt compensates each charge and these cells don't, and the errors follow the defect's charge, by about 1 eV for each unit.", "definitions": "A level is the Fermi level at which two relaxed charges are equal in energy, whatever barrier lies between them. A vertical level keeps the atoms of its first charge, and has no attraction between electron and hole. Each method's edges are its own highest filled and lowest empty levels of the same cell with nothing added. They can be tail states, and they and the film's own traps can lie on the miscoordinated atoms that a fast quench leaves. U is the level at which a charge gains an electron less that at which it loses one. It is given only at sites where every carrier is on or beside the defect, so its mean needn't be the difference of the mean levels. A carrier counts as spread if under about half of it lies in a sphere of 15 atoms' volume. So small a cell can't hold a shallow, hydrogen-like state. A state with no unpaired electron is spin-restricted. Each method has its own state of each charge, which is the lowest that it found, except that one with a spread carrier has to be 0.7 eV lower to count, and one with a carrier trapped elsewhere 0.5 eV. Charges that weren't tried can be lower, as the film itself can trap further carriers. A bond is any contact within 0.45 Å of the covalent radii's sum that no third atom bridges at over 80°. Formation energies have the Fermi level at the method's own valence edge, and exchange atoms with black P and O₂ molecules. They leave out what the glass itself gained, where undoing the defect shows a gain.", "charges_tried": ["+1", "0", "−1"], "sites": 6, "levels": [{"charges": "+1/0", "above_valence_edge_in_hse06_ev": {"mean": 3.68, "standard_deviation": 0.39, "sites": 6}, "below_conduction_edge_in_hse06_ev": {"mean": 1.21, "standard_deviation": 0.42, "sites": 6}, "above_valence_edge_by_site_in_hse06_ev": [3.12, 4.31, 3.61, 3.49, 3.73, 3.79], "above_valence_edge_in_r2scan_ev": {"mean": 2.83, "standard_deviation": 0.41, "sites": 6}, "notes_on_hse06": ["At 1 of the 6 sites the spin changes on the atoms beside the P, and hardly on the P itself."]}, {"charges": "0/−1", "above_valence_edge_in_hse06_ev": {"mean": 3.29, "standard_deviation": 0.33, "sites": 6}, "below_conduction_edge_in_hse06_ev": {"mean": 1.6, "standard_deviation": 0.32, "sites": 6}, "above_valence_edge_by_site_in_hse06_ev": [2.93, 3.76, 2.98, 3.4, 3.12, 3.53], "above_valence_edge_in_r2scan_ev": {"mean": 2.49, "standard_deviation": 0.3, "sites": 6}, "notes_on_hse06": ["At 1 of the 6 sites the spin changes on the atoms beside the P, and hardly on the P itself."]}, {"charges": "+1/−1", "above_valence_edge_in_hse06_ev": {"mean": 3.48, "standard_deviation": 0.34, "sites": 6}, "below_conduction_edge_in_hse06_ev": {"mean": 1.4, "standard_deviation": 0.35, "sites": 6}, "above_valence_edge_by_site_in_hse06_ev": [3.03, 4.04, 3.29, 3.44, 3.42, 3.66], "above_valence_edge_in_r2scan_ev": {"mean": 2.66, "standard_deviation": 0.33, "sites": 6}}], "vertical_levels": [{"from_charge": "+1", "to_charge": "0", "above_valence_edge_in_hse06_ev": {"mean": 4.73, "standard_deviation": 0.1, "sites": 2}, "below_conduction_edge_in_hse06_ev": {"mean": 0.1, "standard_deviation": 0.06, "sites": 2}, "above_valence_edge_by_site_in_hse06_ev": [4.8, null, 4.65, null, null, null], "notes_on_hse06": ["At 4 of the 6 sites there is no value, as a carrier lay away from the defect, the orbital nearest the gap wasn't the defect's, the changed state wasn't found on it, or a calculation failed. The mean leaves such sites out."]}, {"from_charge": "0", "to_charge": "+1", "above_valence_edge_in_hse06_ev": {"mean": 1.72, "standard_deviation": 0.73, "sites": 6}, "below_conduction_edge_in_hse06_ev": {"mean": 3.16, "standard_deviation": 0.73, "sites": 6}, "above_valence_edge_by_site_in_hse06_ev": [0.92, 3.06, 1.45, 1.92, 1.37, 1.63]}, {"from_charge": "0", "to_charge": "−1", "above_valence_edge_in_hse06_ev": {"mean": 4.25, "standard_deviation": 0.28, "sites": 5}, "below_conduction_edge_in_hse06_ev": {"mean": 0.64, "standard_deviation": 0.23, "sites": 5}, "above_valence_edge_by_site_in_hse06_ev": [3.87, null, 4.07, 4.51, 4.31, 4.49], "notes_on_hse06": ["At 1 of the 6 sites there is no value, as a carrier lay away from the defect, the orbital nearest the gap wasn't the defect's, the changed state wasn't found on it, or a calculation failed. The mean leaves such sites out."]}, {"from_charge": "−1", "to_charge": "0", "above_valence_edge_in_hse06_ev": {"mean": 2.17, "standard_deviation": 0.33, "sites": 6}, "below_conduction_edge_in_hse06_ev": {"mean": 2.72, "standard_deviation": 0.3, "sites": 6}, "above_valence_edge_by_site_in_hse06_ev": [2.03, 2.44, 1.74, 2.39, 1.87, 2.55]}], "u_by_charge_in_hse06_ev": {"0": {"mean": -0.39, "standard_deviation": 0.24, "sites": 6}}, "states_in_hse06": [{"charge": "+1", "sites_by_where_its_carriers_lie": {"on or beside the defect": 6}, "sites_where_it_is_the_lowest_of_the_charges_tried_somewhere_in_the_gap": 6, "sites_by_unpaired_electrons": {"0": 6}, "sites_with_a_new_bond_between_anions": {"O–P": 6}, "bonds_of_the_added_P": {"Ta": {"mean_number": 2.2, "mean_length_angstrom": 2.57}, "O": {"mean_number": 1.0, "mean_length_angstrom": 1.75}}, "formation_energy_in_r2scan_ev": {"mean": 3.41, "standard_deviation": 0.44, "sites": 6}}, {"charge": "0", "sites_by_where_its_carriers_lie": {"on or beside the defect": 6}, "sites_where_it_is_the_lowest_of_the_charges_tried_somewhere_in_the_gap": 0, "sites_by_unpaired_electrons": {"1": 6}, "sites_by_element_with_most_spin": {"P": 5, "Ta": 1}, "sites_with_a_new_bond_between_anions": {"O–P": 1}, "spin_on_the_added_P_where_the_state_has_unpaired_electrons": {"mean": 0.63, "standard_deviation": 0.27, "sites": 6}, "bonds_of_the_added_P": {"Ta": {"mean_number": 2.5, "mean_length_angstrom": 2.54}, "O": {"mean_number": 0.2, "mean_length_angstrom": 1.73}}, "formation_energy_in_r2scan_ev": {"mean": 6.24, "standard_deviation": 0.49, "sites": 6}}, {"charge": "−1", "sites_where_it_is_the_lowest_of_the_charges_tried_somewhere_in_the_gap": 6, "sites_by_unpaired_electrons": {"0": 6}, "bonds_of_the_added_P": {"Ta": {"mean_number": 2.7, "mean_length_angstrom": 2.49}}, "formation_energy_in_r2scan_ev": {"mean": 8.72, "standard_deviation": 0.63, "sites": 6}}], "film": {"cells": 6, "atoms_in_a_cell": {"O": 75, "Ta": 30}, "atoms_of_all_its_cells_by_number_of_bonds_in_r2scan": {"O": {"2": 305, "3": 144, "4": 1}, "Ta": {"4": 2, "5": 50, "6": 109, "7": 18, "8": 1}}, "density_in_r2scan_rvv10_g_per_cm3": 7.66, "static_dielectric_constant_in_r2scan": 22.49, "electronic_dielectric_constant_in_r2scan": 4.44, "gap_in_hse06_ev": 4.88, "gap_in_r2scan_ev": 3.78, "cells_found_to_trap_one_hole_stably_with_nothing_added_in_hse06": "6 of 6", "level_of_that_hole_above_valence_edge_in_hse06_ev": {"mean": 1.01, "standard_deviation": 0.08, "sites": 6}, "cells_found_to_trap_one_electron_stably_with_nothing_added_in_hse06": "6 of 6", "level_of_that_electron_above_valence_edge_in_hse06_ev": {"mean": 4.6, "standard_deviation": 0.14, "sites": 6}}, "run_times": ["a batch of r²SCAN relaxations in our DFT code, 85 runs (105 atoms): 13 to 572 s each on 16 vCPUs (AMD EPYC).", "a batch of HSE06 relaxations in our DFT code, 31 runs (2 to 105 atoms): 22 to 361 s each on 16 vCPUs (AMD EPYC).", "a batch of HSE06 single points in our DFT code, 6 runs (105 atoms): 123 to 315 s each on 16 vCPUs (AMD EPYC)."]}